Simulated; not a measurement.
{"property": "capture of carriers at a defect's level", "host": "monoclinic HfO₂", "formula": "HfO2", "space_group": "P2_1/c", "defect": "N on a site of O next to S on a site of O", "symbol": "N_O–S_O", "level": "(+3/+2)", "lies_on": "site 2 of O's 2 kinds (3 Hf at a mean 2.08 Å in the crystal) and site 2 of O's 2 kinds (3 Hf at a mean 2.08 Å in the crystal)", "series": ["Capture at the levels of N_O–S_O in monoclinic HfO₂", "Capture at the (+3/+2) level of N_O in monoclinic HfO₂, alone and with a neighbouring defect", "Capture at the (+3/+2) level of S_O in monoclinic HfO₂, alone and with a neighbouring defect"], "method": "Every value is calculated by DFT, and not measured, in our plane-wave PAW DFT code. Each is under its method's name: the screened hybrid HSE06; DD-r²SCAN, which is r²SCAN with a share of 1/ε∞ = 0.22 of unscreened exact exchange; the middle-range hybrid HISS; or plain r²SCAN, whose gap is too narrow. The cell has 144 sites, on r²SCAN's lattice, with one mean-value k-point and smooth cutoffs centred on 510 eV (HSE06 and HISS) and 540 eV (DD-r²SCAN and r²SCAN). Each charge's start came from a search of many sites, shapes and spins in r²SCAN and HSE06, on an earlier build. HSE06 relaxed those starts. To find two states that a downhill path joins, one charge's structure is then given the other charge and relaxed. Each method relaxed both states at those spins, and followed each along the line through the minima, with closed shells kept unpolarised. Lower electronic states were searched for at both minima's structures, and not at the other points. The points take a looser SCF tolerance than the default, which moved a test's energy by under 0.2 meV. Where the carrier leaves its orbital on the defect, the difference of the two curves is extended as a straight line. Levels have Kumagai and Oba's correction (Phys. Rev. B 89, 195205), and count from that method's own band edges. The ions beyond the cell are added, as a second vibration that a point charge displaces, to the relaxation energies, Huang–Rhys factors, light, barriers and cross-sections. Cross-sections follow Alkauskas, Yan and Van de Walle (Phys. Rev. B 90, 075202), on each method's anharmonic curves. All take HSE06's electron–phonon coupling with the bands within 26 meV of the edge, uncorrected for the cell's charge, and a point charge's Sommerfeld factor at HSE06's harmonic mean mass. That analysis is by our own code. There is no spin–orbit coupling, dispersion term, vibrational entropy or narrowing of the gap by vibrations.", "lab_check": {"result": "This kind missed most of the marks that were set before it was compared with measurements. Only its levels passed. The figures are HSE06's, mostly for Si, Ge and GaN, and no gate oxide or silicon nitride was checked.", "levels": "Passed in HSE06 and DD-r²SCAN, and missed in the other two. 55 of 57 were found, and missed by 0.13 eV on average (10% of the gap), and by up to 0.67. DD-r²SCAN's missed by 0.13, HISS's by 0.18 and r²SCAN's by 0.28. Differences within a host missed by 0.14 eV, which is 90% of their mean size, though those over 0.2 eV had the right sign in 93% of pairs. The only three in oxides (Ga₂O₃ and ZnO) were all about 0.4 eV too shallow (34 to 71% of their depth). HSE06's gaps of GaN and AlN are 8% too narrow, and the other hybrids' 5 to 16% too wide. Oxides' gaps may be further off.", "relaxation_energies": "Missed. 20 were too large by 0.17 eV on average (53% of the measured mean), as an offset and not a factor, and the other hybrids' were larger still. In GaN about 0.07 eV of that comes from how the measured ones are defined. Changes within a host were good to 28%, and those over 0.1 eV had the right sign in 96% of pairs. Ten phonon energies were 37% too low, largely as they leave out the ions beyond the cell.", "light": "Missed. All 16 energies were too low, by 0.45 eV on average (17%; DD-r²SCAN's missed by 12% and HISS's by 11%) and by up to 1.3 in ZnO, though changes over 0.2 eV within a host all had the right sign. Ten widths in GaN were within 11% on average, but their order was unreliable.", "cross_sections": "Missed badly. 30 of 44 got a value. The 16 that release under three times their relaxation energy were off by a median factor of 10, and by up to 10⁵. The other 14 were off by a median factor of about 6,000, and by up to 10¹⁰ or more, nearly all too low, as were all 7 at attractive centres.", "barriers": "Missed. The cross-sections' own had a value for only 11, which missed by 0.02 eV on average, or as much as their size. Of the 16 classical barriers on the curves, 8 were under 0.1 eV, and the rest were 0.12 to 2.3 eV. So a high barrier or a small cross-section here doesn't show that the real capture is slow."}, "known_error": "A random sample, of 69 levels of 25 defects, was repeated in HSE06 in a cell about twice as large, at one k-point. In gaps over 2 eV the levels moved by 0.3% of the gap on average, the relaxation energies by 1.5% of their mean and the barriers by 5% of theirs. In narrower gaps those were 1.3%, 7% and 27%, the last mostly in a few cases. Cross-sections typically moved under twofold, but at worst by over 10⁵ (in Ge). By the later, fuller set of those repeats, about one in nine distances between the minima, and one in seven Huang–Rhys factors, moved by 10% or more. Searching 26 crossings in all coordinates changed their barriers by about 20% of their mean, and lowered 5 by over 0.1 eV. In a small cell, VASP's HSE06 repeated 172 sums of the two relaxation energies to 0.3% of their mean in the wider gaps, and to 0.5% in the narrower. In one more it ended in another electronic state, and was 55% higher. A barrier that rests on an extended curve is rough. Searching 61 defects again, with three times the random moves, found a lower state at 7 of their 183 stable charges (4%).", "definitions": "Q is the mass-weighted distance along the straight line from the higher charge's minimum (x = 0) to the lower's (x = 1). A charge's relaxation energy is its energy at the other's structure above its own minimum. Its phonon energy is from the cell's curvature along Q about that minimum, and its Huang–Rhys factor counts the phonons in its relaxation. A barrier on the curves is the least classical energy at which the two states meet, with the carrier at its band's edge. Tunnelling or a crossing off the line can make a real activation energy far lower, and a repulsive centre's field adds to it. Marcus's is (released − λ)²/4λ, for the mean relaxation energy λ, where the two are within twofold. A capture is inverted if it releases more than the final charge's relaxation energy. Light's energies are vertical ones, between the level and that band's edge. They're given where they lie in the gap and both charges keep the carrier on the defect, and don't show that it glows. A width is at half height, for a Gaussian. It takes one vibration along the line for all those in the cell, and so is narrower than they would give wherever soft and stiff ones both take part. A cross-section is for direct capture by many phonons alone, into one final structure, and is the coefficient over √(3kT/m), with the density-of-states mass. It leaves out capture through excited or hydrogen-like states, other vibrations, Auger capture and light, so a real one can be far larger. The carrier is taken to be in its band, though many oxides trap holes by themselves. A host's atom between the sites, with an empty site beside it, has sometimes just swung aside by about 1 Å, with its bonds whole. A small v is a vacancy.", "notes_with_values_in_HSE06_unless_they_name_another_method": ["In this host HSE06 traps a hole with no defect, about 0.11 eV from its band's edge. So a defect binds one only by as much as its level is deeper than that.", "Some of these results are doubtful; see the notes after them."], "band_gap_eV": {"HSE06": 5.72, "DD-r²SCAN": 6.58, "HISS": 6.58, "r²SCAN": 4.59}, "level_above_valence_band_eV": {"HSE06": 1.91, "DD-r²SCAN": 2.24, "HISS": 2.46, "r²SCAN": 1.02}, "distance_between_the_minima_u½Å": {"HSE06": 6.8, "DD-r²SCAN": 6.82, "HISS": 6.89, "r²SCAN": 6.64}, "longest_move_of_an_atom_Å": {"HSE06": 0.92, "DD-r²SCAN": 0.93, "HISS": 0.94, "r²SCAN": 0.9}, "part_of_each_relaxation_energy_from_ions_beyond_the_cell_eV": 0.28, "states": [{"charge": 3, "net_spin_μB": 0, "structure_in_HSE06": "One N lies 0.50 Å from a 3-fold site of O, with 1 S at 1.60 Å, 3 Hf at 2.24 to 2.37 Å and 5 O at 2.59 to 2.86 Å. One S lies between the sites, with 1 N at 1.60 Å, 1 O at 1.62 Å and 4 Hf at 2.41 to 3.03 Å. A 3-fold site of O is empty, 2.41 Å from the N and 1.03 Å from the S. Those two atoms are 1.60 Å apart. Of the host's other atoms, these have drawn apart: Hf–O from 2.14 to 2.99 Å.", "relaxation_energy_eV": {"HSE06": 1.71, "DD-r²SCAN": 1.76, "HISS": 2.0, "r²SCAN": 1.32}, "phonon_energy_meV": {"HSE06": 40, "DD-r²SCAN": 41, "HISS": 43, "r²SCAN": 37}, "Huang_Rhys_factor": {"HSE06": 39.0, "DD-r²SCAN": 40.0, "HISS": 43.0, "r²SCAN": 31.0}}, {"charge": 2, "net_spin_μB": 1, "structure_in_HSE06": "One N lies on a 3-fold site of O, with 1 S at 1.60 Å, 3 Hf at 2.20 to 2.31 Å and 4 O at 2.56 to 2.83 Å. One S lies between the sites, with 1 N at 1.60 Å, 4 Hf at 2.48 to 3.09 Å and 7 O at 2.49 to 3.09 Å. A 3-fold site of O is empty, 2.67 Å from the N and 1.55 Å from the S. Those two atoms are 1.60 Å apart. Only an atom's twelve nearest neighbours are counted, and others may be as near as the last.", "relaxation_energy_eV": {"HSE06": 3.25, "DD-r²SCAN": 3.43, "HISS": 3.53, "r²SCAN": 3.13}, "phonon_energy_meV": {"HSE06": 36, "DD-r²SCAN": 36, "HISS": 38, "r²SCAN": 35}, "Huang_Rhys_factor": {"HSE06": 86.0, "DD-r²SCAN": 90.0, "HISS": 90.0, "r²SCAN": 84.0}}], "electron_capture": {"reaction": "N_O–S_O(+3) + e⁻ → N_O–S_O(+2)", "centre": "attractive", "energy_released_eV": {"HSE06": 3.81, "DD-r²SCAN": 4.34, "HISS": 4.12, "r²SCAN": 3.56}, "barrier_rests_on_an_extended_curve_in": "HSE06, DD-r²SCAN, HISS and r²SCAN", "barrier_on_the_curves_eV": {"HSE06": "0.0 to 0.2, by where the extension begins", "DD-r²SCAN": "0.1 to 0.4, by where the extension begins", "HISS": "0.0 to 0.2, by where the extension begins", "r²SCAN": 0.02}, "Marcus's_barrier_eV": {"HSE06": 0.18, "DD-r²SCAN": 0.29, "HISS": 0.17}, "emitted_light_eV": {"HSE06": 0.56, "DD-r²SCAN": 0.91, "HISS": 0.59, "r²SCAN": 0.43}, "absorbed_light_that_frees_the_carrier_eV": {"HSE06": 5.52, "DD-r²SCAN": 6.1, "HISS": 6.12}, "doubts_on_the_cross_section": "An attractive centre often captures much faster through its hydrogen-like states. A value over 2.7e-14 cm² passes what s-wave scattering allows at 300 K, so it only shows that the capture is very fast.", "direct_multiphonon_cross_section_at_300_K_cm²": {"r²SCAN": 7.6e-12}, "in_HSE06": {"coupling_eV_per_u½Å": 0.064, "coupling_taken_at": "N_O–S_O(+2)", "Sommerfeld_factor_at_300_K": 31.0}}, "hole_capture": {"reaction": "N_O–S_O(+2) + h⁺ → N_O–S_O(+3)", "centre": "repulsive", "energy_released_eV": {"HSE06": 1.91, "DD-r²SCAN": 2.24, "HISS": 2.46, "r²SCAN": 1.02}, "barrier_on_the_curves_eV": {"HSE06": 0.03, "DD-r²SCAN": 0.18, "HISS": 0.16, "r²SCAN": 0.07}, "Marcus's_barrier_eV": {"HSE06": 0.03, "DD-r²SCAN": 0.01, "HISS": 0.01}, "emitted_light_eV": {"HSE06": 0.19, "DD-r²SCAN": 0.48, "HISS": 0.46}, "absorbed_light_that_frees_the_carrier_eV": {"HSE06": 5.16, "DD-r²SCAN": 5.67, "HISS": 5.99, "r²SCAN": 4.15}, "doubts_on_the_cross_section": "The coupling was taken at a minimum beyond the stretch over which the curves follow one orbital, so it may be another orbital's. A point charge overstates the repulsion of so heavy or weakly screened a carrier.", "direct_multiphonon_cross_section_at_300_K_cm²": {"HSE06": 1.3e-18, "DD-r²SCAN": 9.6e-20, "HISS": 1.3e-19, "r²SCAN": 5.9e-19}, "its_range_among_the_hybrids_in_decades": 1.1, "in_HSE06": {"coupling_eV_per_u½Å": 0.04, "coupling_taken_at": "N_O–S_O(+3)", "Sommerfeld_factor_at_300_K": 6.9e-06, "coefficient_at_300_K_cm³_per_s": 8.8e-12, "cross_section_cm²": {"150 K": 3.6e-20, "450 K": 7.3e-18}, "its_activation_energy_near_300_K_eV": 0.12}}, "agreement_between_methods": {"the_level_lies": {"in the gap's lower half": "HSE06, DD-r²SCAN, HISS and r²SCAN"}, "the_electron's_capture_is": {"inverted": "HSE06, DD-r²SCAN, HISS and r²SCAN"}, "the_hole's_capture_is": {"inverted": "HSE06, DD-r²SCAN and HISS", "not inverted": "r²SCAN"}, "range_of_λ_among_the_hybrids_as_percent_of_its_mean": 11}, "atoms_in_HSE06": {"orbital_that_takes_the_carrier": "By Löwdin's projections at x = 0.5 and one k-point, which can make like atoms differ, it has 36% on S1 (mostly p), 20% on N1 (mostly p) and 19% on O1 (mostly p), and 2% on the half of the atoms that is furthest from the defect.", "bonds_and_near_distances_that_change_most_Å_from_+3_to_+2": ["O1–S1 1.625 → 2.486", "Hf7–O1 2.994 → 2.134", "Hf6–S1 3.029 → 2.604", "Hf2–S1 3.518 → 3.094", "Hf3–S1 2.815 → 3.105", "Hf4–S1 2.547 → 2.835"], "columns": "atom | place at x = 0, in Å from the defect's middle | move to x = 1, in Å | moments at x = 0 and 1, in μB | Bader charges likewise", "nearest_atoms": ["N1 | -0.22 -1.21 -0.48 | 0.09 -0.24 -0.20 | 0.00 0.28 | -1.63 -1.55", "S1 | -0.16 0.17 0.33 | -0.17 -0.47 0.10 | 0.00 0.38 | 0.96 0.24", "O1 | -0.05 0.04 1.94 | -0.03 0.25 0.89 | 0.00 0.04 | -1.33 -1.33", "Hf1 | 1.92 -0.57 -0.65 | -0.05 0.02 -0.03 | 0.00 0.05 | 2.63 2.64", "Hf2 | -1.39 -3.10 -0.07 | -0.03 -0.06 0.00 | 0.00 0.01 | 2.76 2.76", "Hf3 | 1.26 1.86 2.08 | -0.06 -0.09 0.09 | 0.00 0.00 | 2.73 2.74", "Hf4 | -1.57 2.24 -0.16 | 0.04 -0.04 0.01 | 0.00 0.05 | 2.68 2.70", "Hf5 | -0.90 -0.83 -2.72 | -0.01 -0.03 -0.05 | 0.00 0.04 | 2.77 2.76", "O2 | -0.57 2.67 1.68 | 0.01 0.03 -0.04 | 0.00 0.00 | -1.36 -1.37", "O3 | 2.66 0.61 1.02 | -0.11 0.01 -0.02 | 0.00 0.01 | -1.41 -1.42", "O4 | -2.57 0.54 1.10 | 0.01 0.10 0.01 | 0.00 0.03 | -1.38 -1.38", "O5 | 0.85 0.25 -2.33 | -0.04 0.05 0.03 | 0.00 0.00 | -1.37 -1.37", "O6 | -2.39 -2.01 -1.73 | 0.00 -0.01 -0.01 | 0.00 0.02 | -1.41 -1.40", "O7 | -2.05 0.71 -1.55 | 0.02 -0.04 0.02 | 0.00 0.02 | -1.40 -1.40", "Hf6 | -1.95 -0.99 2.48 | 0.17 0.09 0.03 | 0.00 0.01 | 2.76 2.74", "Hf7 | 0.73 -0.56 4.77 | -0.05 0.10 -0.10 | 0.00 0.00 | 2.76 2.78"]}, "curves_in_HSE06": {"columns": "x | Q in u½Å | the cell's energy in eV above its own minimum, of N_O–S_O(+3) | of N_O–S_O(+2). Brackets mark a point that the curve leaves out, as one charge's electrons are changing their state there or before it, and a dash one that wasn't obtained.", "points": ["-0.44 | -2.99 | 2.620 | –", "-0.34 | -2.30 | 1.427 | –", "-0.24 | -1.61 | 0.630 | –", "-0.14 | -0.99 | 0.215 | (3.388)", "0.00 | 0.00 | 0.000 | (2.967)", "0.12 | 0.85 | 0.114 | 2.531", "0.25 | 1.70 | 0.381 | 1.994", "0.38 | 2.55 | 0.707 | 1.483", "0.50 | 3.40 | 1.011 | 1.050", "0.62 | 4.25 | 1.226 | 0.685", "0.75 | 5.10 | 1.317 | 0.360", "0.88 | 5.95 | 1.341 | 0.103", "1.00 | 6.80 | 1.426 | 0.000", "1.15 | 7.83 | 1.761 | 0.183", "1.27 | 8.63 | 2.286 | 0.625", "1.39 | 9.46 | 3.146 | 1.427", "1.51 | 10.29 | 4.382 | 2.630"]}, "repeats": {"HSE06_in_96_sites_at_one_k_point": {"note": "A relaxation energy is a rough one, from an extended curve.", "level_above_valence_band_eV": 1.96, "distance_u½Å": 6.84, "relaxation_energies_eV": [1.7, 3.42], "barriers_eV": {"electron": 0.02, "hole": 0.05}}, "HSE06_in_288_sites_at_one_k_point": {"level_above_valence_band_eV": 1.89, "distance_u½Å": 6.81, "relaxation_energies_eV": [1.71, 3.26], "barriers_eV": {"electron": "0.0 to 0.2, by where the extension begins", "hole": 0.03}, "cross_sections_at_300_K_cm²": {"hole": 3.7e-19}}}, "host_crystal": {"primitive_cell_Å": ["5.1136 0.0000 -0.0068", "0.0000 5.1816 0.0000", "-0.8647 0.0000 5.2237"], "supercell_matrix": [[-1, 2, -1], [1, 2, 1], [2, -1, -1]], "nearest_image_Å": 12.4, "means_over_directions_in_r²SCAN": {"optical_permittivity": 4.55, "static_permittivity": 17.6, "mean_longitudinal_optical_phonon_meV": 83}, "masses_of_one_band_and_valley_in_HSE06": {"electron": {"density_of_states": 1.6, "harmonic_mean": 1.3}, "hole": {"density_of_states": 3.1, "harmonic_mean": 2.7}}}, "notes_on_the_results": {"notes_with_values_in_HSE06_unless_they_name_another_method": ["In N_O–S_O(+3), S has left its site.", "The search for starts, in HSE06 or r²SCAN, met a state a little under its own lowest N_O–S_O(+3), at this charge or another, in which the host had rearranged further or another defect had formed. That state wasn't taken as a start.", "In N_O–S_O(+2), S has left its site.", "N_O–S_O(+2) is never the lowest charge (a negative U), by at least 0.11 eV: +3 and +1 are equal at 1.80 eV from the valence band's edge.", "In HSE06, DD-r²SCAN and HISS the range of the electron's barrier includes an extension from a point at which two orbitals seem to mix, which tends to be too high.", "In HSE06, DD-r²SCAN, HISS and r²SCAN the carrier changes its orbital on the defect between the minima. The curves keep to one orbital, so barriers beyond that change are less sure.", "In HSE06, DD-r²SCAN, HISS and r²SCAN an atom moves by over 0.6 Å, so one straight vibration describes the change only roughly."]}, "run_times": ["HSE06 relaxation and search for lower electronic states in our DFT code, 3 runs (144 atoms): 33 to 57 s each on one H100.", "HSE06 in our DFT code: both charges' relaxations, the points of both curves, and the searches for lower electronic states, 3 runs (96 to 288 atoms): 262 to 1,370 s each on one H100.", "HSE06 relaxation of the perfect supercell, and band edges in the primitive cell, in our DFT code, 3 runs (96 to 288 atoms): 12 to 42 s each on one H200.", "HSE06 electron–phonon couplings with the band edges in our DFT code, 2 runs (144 to 288 atoms): 166 to 758 s each on one H100.", "DD-r²SCAN in our DFT code: both charges' relaxations, the points of both curves, and the searches for lower electronic states (144 atoms): 395 s on one H100.", "DD-r²SCAN relaxation of the perfect supercell, and band edges in the primitive cell, in our DFT code (144 atoms): 17 s on one H200.", "HISS in our DFT code: both charges' relaxations, the points of both curves, and the searches for lower electronic states (144 atoms): 439 s on one H100.", "HISS relaxation of the perfect supercell, and band edges in the primitive cell, in our DFT code (144 atoms): 49 s on one H200.", "r²SCAN in our DFT code: both charges' relaxations, the points of both curves, and the searches for lower electronic states (144 atoms): 1,361 s on 32 vCPUs (Intel Xeon 6975P-C).", "r²SCAN relaxation of the perfect supercell, and band edges in the primitive cell, in our DFT code (144 atoms): 20 s on 32 vCPUs (AMD EPYC).", "two points in the RPA on HSE06's orbitals in our DFT code, in the small cell, 2 runs (96 atoms): 763 to 2,093 s each on one H100."]}